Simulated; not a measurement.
{"material": "Nb2Se3", "space_group": "P2_1/m (11)", "method": "Plane-wave PAW DFT in our DFT code, on a perfect, fully ordered crystal, which may really be disordered, or stable only at another pressure or temperature. The main method, r²SCAN, relaxed it at 0 K within its space group, and searched its primitive cell for a lower electronic or magnetic state. Its Fermi surface is in r²SCAN, PBEsol, LAK (the meta-GGA of Lebeda, Aschebrock and Kümmel), HSE06 and r²SCAN with spin–orbit coupling, all from that structure and any moments, with no further search. Spin–orbit coupling is left out unless it's named. The interpolated bands were cut into sheets at a row of energies, for a thermal mean at 295 K, and Chambers's formula was summed over the electrons' semiclassical orbits on them, without magnetic breakdown. Except in any section on phonons, the scattering isn't calculated. Every state is assumed to have either the same mean free path λ or the same relaxation time, whose size then cancels from the weak-field Hall coefficient.", "definitions": "The Hall tensor R is that of E = (R B) × J, and is negative for electrons. Its mean is a third of its trace. The Hall density is 1/|eR|, from that mean, and counts the carriers only for a single round pocket. ρλ is the resistivity times an equal path, and its mean is that of the mean conductivity. The Hall mobility is the size of the mean R over the mean resistivity, so in an anisotropic metal it mixes directions. It's left out where the anisotropy is extreme, or puts it above the mobility for every choice of axes. The ballistic conductance is per area of the named plane. x lies along a, y in the plane of a and b, and z at right angles to both.", "tests": "Our tests, as shares of a Hall tensor's largest component (or of 0.5e-10 m³/C, if that is more), for assumed scattering: in the main method, finer meshes and sheets moved about 4,000 metals' tensors at 0 K by a median 0.3%, about one in 100 by over 10%, and the worst by 56%. Our own sum over the triangles stands in for the orbits where the usual sheets failed, where ρλ differs over tenfold between directions, or where the tensors at 0 and 295 K lie very far apart. In PBEsol, VASP with BoltzTraP2 repeated 131 cells of up to 8 atoms within a median 2.5% for equal paths and 5% for equal times, though a tenth were over about 20% off, and the worst 73%. The finer settings moved the mean transverse magnetoresistance at 100 T nm by a median 0.3% of itself and up to 20%, where it's over 0.001%. HSE06's k-mesh is twice as coarse as the others', and neither it nor the phonons' meshes were tested.", "lab_check": "Our Hall coefficients missed their lab check, which was fixed beforehand for equal paths. In 15 nonmagnetic compounds at room temperature, two of them silicides and none an aluminide, the main method's differed from the measured ones by a median 59%, with one sign wrong, and 5 of 14 elements' signs were wrong too. For equal times the compounds' differed by 57%, with no sign wrong. With the phonons' own scattering they differed by 39%, with no sign wrong, in the 14 that gave a value. Most of the measurements are of films or were read off figures, and three doubtful ones were left out. Other studies of three of our worst misses, which we looked for only afterwards, differ from those used by up to tenfold and lie nearer to ours, so these figures may overstate our errors up to twofold.", "series": ["The Nb–Se system: Hall coefficients"], "doubts": ["Some of these results are doubtful; see the notes after them."], "with_the_phonons'_scattering": "Its phonons weren't calculated, so its stability is unchecked too.", "Hall_coefficient_at_295_K_for_assumed_scattering_1e-10_m3_C": {"r²SCAN": {"equal_mean_free_paths": {"xx": 8.47, "xz": 2.02, "yy": -5.04, "zx": 2.97, "zz": -1.52, "mean": 0.634}, "equal_relaxation_times": {"xx": 11.8, "xz": -1.01, "yy": 0.907, "zx": 0.381, "zz": 2.71, "mean": 5.13}}, "PBEsol": {"equal_mean_free_paths": {"xx": -1.69, "xz": 2.76, "yy": -6.02, "zx": 3.0, "zz": 0.432, "mean": -2.43}, "equal_relaxation_times": {"xx": 4.88, "xz": 0.514, "yy": 0.045, "zx": 1.38, "zz": 2.25, "mean": 2.39}}, "LAK": {"equal_mean_free_paths": {"xx": 11.6, "xz": 1.27, "yy": -4.73, "zx": 2.37, "zz": -4.1, "mean": 0.916}, "equal_relaxation_times": {"xx": 13.6, "xz": -1.23, "yy": -3.05, "zx": 0.28, "zz": 1.83, "mean": 4.13}}, "HSE06": {"equal_mean_free_paths": {"xx": 21.8, "xz": 0.341, "yy": -12.8, "zx": -0.134, "zz": -4.23, "mean": 1.59}, "equal_relaxation_times": {"xx": 21.0, "xz": -2.14, "yy": -14.4, "zx": -1.53, "zz": 1.31, "mean": 2.62}}, "r²SCAN with spin–orbit coupling": {"equal_mean_free_paths": {"xx": 9.03, "xz": -0.491, "yy": -3.14, "zx": 0.628, "zz": -0.438, "mean": 1.82}, "equal_relaxation_times": {"xx": 10.8, "xz": -1.59, "yy": 5.94, "zx": -0.487, "zz": 3.52, "mean": 6.76}}}, "its_mean_for_equal_paths": {"sign": "The methods disagree on its sign.", "range_across_methods_1e-10_m3_C": 4.25, "as_percent_of_their_mean_size": 290.0, "equal_times_give_the_opposite_sign_in": ["PBEsol"]}, "from_that_mean": {"r²SCAN with spin–orbit coupling": {"sign": "as of holes", "Hall_density_1e22_per_cm3": 3.43, "Hall_density_per_atom": 0.709, "Hall_mobility_for_each_nm_of_path_cm2_V_s": 0.378}}, "by_band_in_r²SCAN_for_equal_paths": {"about": "The bands near the Fermi level, upwards in energy, but for those with next to no part. Two that a screw axis sticks together on a face of the zone count as one.", "bands": [{"percent_of_the_conductivity": 53.8, "part_of_the_mean_Hall_coefficient_1e-10_m3_C": 17.2}, {"percent_of_the_conductivity": 46.2, "part_of_the_mean_Hall_coefficient_1e-10_m3_C": -16.6}]}, "magnetoresistance": {"about": "The rise of the resistivity in a field, in % and to no finer than 0.001, for equal paths. It depends only on the field times the path. A mean is over fields and currents along x, y and z. These values have no lab check.", "transverse_mean": {"r²SCAN": {"100 T nm": 3.7, "1000 T nm": 82.0}, "PBEsol": {"100 T nm": 4.0, "1000 T nm": 99.0}, "LAK": {"100 T nm": 3.2, "1000 T nm": 69.0}, "HSE06": {"100 T nm": 2.9, "1000 T nm": 68.0}, "r²SCAN with spin–orbit coupling": {"100 T nm": 3.1, "1000 T nm": 80.0}}, "longitudinal_mean": {"r²SCAN": {"100 T nm": 1.9, "1000 T nm": 32.0}, "PBEsol": {"100 T nm": 2.1, "1000 T nm": 37.0}, "LAK": {"100 T nm": 1.6, "1000 T nm": 27.0}, "HSE06": {"100 T nm": 1.4, "1000 T nm": 28.0}, "r²SCAN with spin–orbit coupling": {"100 T nm": 1.5, "1000 T nm": 30.0}}, "in_r²SCAN_at_100_T_nm": {"field along x": {"current along x": 2.0, "current along y": 3.7, "current along z": 6.7}, "field along y": {"current along x": 1.6, "current along y": 0.93, "current along z": 2.2}, "field along z": {"current along x": 4.2, "current along y": 4.0, "current along z": 2.9}}}, "Fermi_surface": {"r²SCAN": {"rho_lambda_1e-16_ohm_m2": {"xx": 64.8, "xz": -5.85, "yy": 27.9, "zx": -5.85, "zz": 63.8, "mean": 44.7}, "mean_speed_1e5_m_s": 2.9, "ballistic_conductance_1e15_S_m2": {"(001)": 0.136, "(100)": 0.134, "(010)": 0.219, "(110)": 0.21, "(101)": 0.139, "(011)": 0.213, "(111)": 0.2}}, "PBEsol": {"rho_lambda_1e-16_ohm_m2": {"xx": 64.8, "xz": -7.36, "yy": 22.0, "zx": -7.36, "zz": 54.6, "mean": 37.6}, "mean_speed_1e5_m_s": 2.62, "ballistic_conductance_1e15_S_m2": {"(001)": 0.16, "(100)": 0.148, "(010)": 0.274, "(110)": 0.256, "(101)": 0.159, "(011)": 0.265, "(111)": 0.244}}, "LAK": {"rho_lambda_1e-16_ohm_m2": {"xx": 64.9, "xz": -4.73, "yy": 30.8, "zx": -4.73, "zz": 66.2, "mean": 47.5}, "mean_speed_1e5_m_s": 3.12, "ballistic_conductance_1e15_S_m2": {"(001)": 0.13, "(100)": 0.131, "(010)": 0.201, "(110)": 0.194, "(101)": 0.134, "(011)": 0.196, "(111)": 0.185}}, "HSE06": {"rho_lambda_1e-16_ohm_m2": {"xx": 73.7, "xz": 1.39, "yy": 33.4, "zx": 1.39, "zz": 77.6, "mean": 53.2}, "mean_speed_1e5_m_s": 3.72, "ballistic_conductance_1e15_S_m2": {"(001)": 0.114, "(100)": 0.112, "(010)": 0.184, "(110)": 0.176, "(101)": 0.111, "(011)": 0.178, "(111)": 0.166}}, "r²SCAN with spin–orbit coupling": {"rho_lambda_1e-16_ohm_m2": {"xx": 71.6, "xz": -8.17, "yy": 30.0, "zx": -8.17, "zz": 67.9, "mean": 48.1}, "mean_speed_1e5_m_s": 2.75, "ballistic_conductance_1e15_S_m2": {"(001)": 0.127, "(100)": 0.125, "(010)": 0.203, "(110)": 0.195, "(101)": 0.131, "(011)": 0.198, "(111)": 0.187}}}, "at_0_K": {"Hall_coefficient_1e-10_m3_C": {"r²SCAN": {"equal_mean_free_paths": {"xx": 17.6, "xz": -0.023, "yy": -9.72, "zx": 1.6, "zz": -11.1, "mean": -1.09}, "equal_relaxation_times": {"xx": 19.1, "xz": -3.14, "yy": 3.84, "zx": -1.41, "zz": 2.44, "mean": 8.47}}, "LAK": {"equal_mean_free_paths": {"xx": 18.3, "xz": 1.28, "yy": -6.26, "zx": 2.05, "zz": -6.34, "mean": 1.89}, "equal_relaxation_times": {"xx": 20.2, "xz": -2.99, "yy": -3.33, "zx": -1.72, "zz": 3.91, "mean": 6.92}}, "HSE06": {"equal_mean_free_paths": {"xx": 21.4, "xz": 1.83, "yy": -13.8, "zx": 0.409, "zz": -5.15, "mean": 0.805}, "equal_relaxation_times": {"xx": 21.8, "xz": -2.57, "yy": -15.4, "zx": -2.67, "zz": 3.49, "mean": 3.29}}, "r²SCAN with spin–orbit coupling": {"equal_mean_free_paths": {"xx": 12.1, "xz": -5.7, "yy": -9.7, "zx": -2.32, "zz": -19.0, "mean": -5.53}, "equal_relaxation_times": {"xx": 14.3, "xz": -2.41, "yy": 11.0, "zx": -0.763, "zz": 3.1, "mean": 9.45}}}, "largest_change_of_a_component_with_finer_meshes_and_sheets_in_r²SCAN": {"equal_mean_free_paths": {"1e-10_m3_C": 0.031, "percent_of_the_largest_component": 0.2}, "equal_relaxation_times": {"1e-10_m3_C": 0.065, "percent_of_the_largest_component": 0.3}}}, "copper_calculated_likewise": {"Hall_coefficient_at_295_K_1e-10_m3_C": {"with_the_phonons'_scattering": {"r²SCAN": -0.399, "PBEsol": -0.389, "RPBE": -0.477}, "equal_mean_free_paths": {"r²SCAN": -0.357, "PBEsol": -0.358, "LAK": -0.35, "HSE06": -0.375}, "equal_relaxation_times": {"r²SCAN": -0.452, "PBEsol": -0.453, "LAK": -0.444, "HSE06": -0.472}}, "transverse_magnetoresistance_at_100_T_nm_percent": {"r²SCAN": 0.027, "PBEsol": 0.027, "LAK": 0.027, "HSE06": 0.028}}, "structure_in_r²SCAN": {"conventional_cell": {"lengths_A": [6.6009, 3.4693, 9.2925], "angles_deg": [90.0, 104.08, 90.0]}, "primitive_vectors_A": [[6.6009, 0.0, 0.0], [0.0, 3.4693, 0.0], [-2.2611, 0.0, 9.0132]], "fractional_sites": [["Nb", 0.1143, 0.25, 0.1338], ["Nb", 0.8857, 0.75, 0.8662], ["Nb", 0.3213, 0.25, 0.5024], ["Nb", 0.6787, 0.75, 0.4976], ["Se", 0.524, 0.25, 0.298], ["Se", 0.476, 0.75, 0.702], ["Se", 0.7299, 0.25, 0.0121], ["Se", 0.2701, 0.75, 0.9879], ["Se", 0.967, 0.25, 0.6578], ["Se", 0.033, 0.75, 0.3422]]}, "notes_on_the_results": {"doubts": ["For a field along at least one axis, the Hall coefficient's sign depends on the scattering.", "In r²SCAN its bands' parts of the mean Hall coefficient for equal paths nearly cancel, so unequal scattering could change even its sign.", "In r²SCAN its ρλ differs 2.5-fold between directions, so a polycrystal's Hall coefficient can lie far from this mean."]}, "run_times": ["r²SCAN relaxation of the crystal, with a search for lower electronic states, in our DFT code (10 atoms): 236 s on 32 vCPUs (AMD EPYC).", "r²SCAN Fermi sheets at 295 K, with their orbits in a magnetic field, in our DFT code (10 atoms): 279 s on 16 vCPUs (AMD EPYC 9755).", "r²SCAN Fermi sheets at 0 K, with their orbits in a magnetic field, in our DFT code, 2 runs (10 atoms): 38 to 128 s each on 16 vCPUs (Intel Xeon).", "PBEsol Fermi sheets at 295 K, with their orbits in a magnetic field, in our DFT code (10 atoms): 124 s on 16 vCPUs (AMD EPYC).", "LAK Fermi sheets at 295 K, with their orbits in a magnetic field, in our DFT code (10 atoms): 117 s on 16 vCPUs (AMD EPYC).", "LAK Fermi sheets at 0 K, with their orbits in a magnetic field, in our DFT code (10 atoms): 67 s on 16 vCPUs (AMD EPYC 9755).", "HSE06 Fermi sheets at 295 K, with their orbits in a magnetic field, in our DFT code (10 atoms): 204 s on 16 vCPUs (AMD EPYC).", "HSE06 Fermi sheets at 0 K, with their orbits in a magnetic field, in our DFT code (10 atoms): 184 s on 16 vCPUs (Intel Xeon).", "r²SCAN with spin–orbit coupling Fermi sheets at 295 K, with their orbits in a magnetic field, in our DFT code (10 atoms): 409 s on 16 vCPUs (Intel Xeon).", "r²SCAN with spin–orbit coupling Fermi sheets at 0 K, with their orbits in a magnetic field, in our DFT code (10 atoms): 116 s on 16 vCPUs (AMD EPYC)."]}